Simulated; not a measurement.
{"formula": "SrZrO3", "space_group": "Pnma", "property": "point defect", "of": {"defect": "interstitial Zr"}, "method": {"name": "DD-RSH-CAM supercell at one k-point, with the atoms relaxed from where r²SCAN left them after a search in PBEsol, and corrected for its size, with r²SCAN's changes of energy in a larger supercell of 200 atoms", "program": "VASP 6.6.1, with our DFT code for the band gap and the permittivities, and pydefect 0.10.1 for the correction", "known_error": "This sort of defect wasn't checked systematically, but donors' levels deeper than 0.1 eV were 0.4 eV from measured ones on average, and anion vacancies' 0.2 eV; those tests had no larger supercell and no relaxation in the hybrid."}, "notes": ["Charges from +4 to 0 were calculated, in a supercell of 80 atoms whose images lie 11.6 Å apart. There, at one mean-value k-point, away from Γ, VASP relaxed 31 defect structures with PBEsol, and then, with r²SCAN, the best at each charge that the defect held. A relaxation stops, often at its first step in the second functional, once it is predicted to gain under 4 meV more in the first or 8 meV in the second, and that gain is counted. One that runs out of steps may have up to 50 meV left. The size correction (after Kumagai and Oba) uses a static permittivity of 33 to 38 by axis.", "Each charge's spin was chosen at a k-point that splits degenerate levels, and in PBEsol unless another came close there, so a higher one may be the true one. Only its likeliest places were calculated, so a lower one may have been missed. Only the nearest neighbours are listed, so longer bonds may be left out.", "The remaining notes are on the crystal's structure and ground state.", "The gap in r²SCAN is typically 20 to 30% too narrow, by our tests."], "caution": "Some of these results are doubtful; see the notes after them.", "values": {"host_band_gap_eV": 6.59, "stable_charges": [4, 2, 1, 0], "further_charges_may_be_stable": true, "transition_levels": [{"charges": "+4/+2", "above_valence_band_eV": 5.04, "below_conduction_band_eV": 1.55}, {"charges": "+2/+1", "above_valence_band_eV": 5.46, "below_conduction_band_eV": 1.13}, {"charges": "+1/0", "above_valence_band_eV": 6.03, "below_conduction_band_eV": 0.56}]}, "structure": {"cell": {"a": 5.839, "b": 8.209, "c": 5.794}, "sites": [["Sr", "4c", 0.0303, 0.25, 0.4933], ["Zr", "4a", 0, 0, 0], ["O", "4c", 0.4814, 0.25, 0.5744], ["O", "8d", 0.2147, 0.5393, 0.7145]], "relaxed_in": "r²SCAN", "starting_structure": "a measured one from the Crystallography Open Database"}, "ground_state": {"method": "r²SCAN", "program": "our DFT code", "energy_above_hull_meV_per_atom": 0, "magnetic_order": "none"}, "notes_on_the_results": {"notes": ["VASP then relaxed the perfect cell and five of the defect's structures in DD-RSH-CAM, on the same lattice. The perfect cell's atoms moved by up to 0.03 Å, which gained 0.08 eV, and the defect's structures were given the same moves beforehand. The valence-band top is the perfect cell's highest level, moved by r²SCAN's step from its k-point to the true top. The gap of 6.59 eV is DD-RSH-CAM's by our DFT code on r²SCAN's structure, less the 0.01 eV by which relaxing narrowed it at the cell's k-point. DD-RSH-CAM's share of exact exchange falls from 100% at short range to 24% at long range, which is the inverse of the crystal's electronic permittivity, and is half way between at 0.3 Å. Where a band edge is made of d levels whose shell isn't full, DD-RSH-CAM's gap can be far too wide: by 1 to 3 eV in the monoxides from MnO to NiO (Liu et al., 2020, J. Phys.: Condens. Matter 32, 015502). In our tests it is 0.7 eV too wide in TiO₂, whose shell is empty, and in LiCoO₂, whose cobalt has no moment, it is 6.5 eV where HSE06 gives 4.2.", "With r²SCAN, VASP also relaxed the states that are stable or nearly so in a larger supercell, of 200 atoms whose images lie 15.4 Å apart, and corrected them likewise. That changed their energies by +0.19 eV at +4, +0.18 eV at +3, +0.09 eV at +2, +0.14 eV at +1 and +0.06 eV at 0. DD-RSH-CAM wasn't run in that cell, and its energies at those charges are given the same changes.", "As the Fermi level rises through the gap, the defect's charge goes from +4 to +2, then +1, then 0. (+4/+2) lies 5.04 eV above the valence-band top and 1.55 eV below the conduction-band bottom. It takes more than one electron at once, but there the charge +3 lies 0.04 eV higher, so near that a negative U isn't shown. (+2/+1) lies 5.46 eV above the valence-band top and 1.13 eV below the conduction-band bottom. (+1/0) lies 6.03 eV above the valence-band top and 0.56 eV below the conduction-band bottom. No negative state was found to be stable in the gap.", "Counting from the valence-band top, the study from r²SCAN's energies, in HSE06's gap of 5.3 eV, has (+4/+2) at 4.18 eV; (+2/+1) at 4.47 eV; (+1/0) at 5.24 eV. That puts (+4/+2) 1.13 eV, (+2/+1) 0.84 eV and (+1/0) 0.08 eV below HSE06's conduction-band bottom.", "At a charge of +4, it has 6 O at 1.95 to 2.16 Å, and one Sr atom has moved 0.9 Å away from it. At a charge of +2, with two unpaired electrons and 67% of the atoms' spin on one Zr, it has 6 O at 2.11 to 2.35 Å, and one Sr atom has moved 1.0 Å away from it. At a charge of +1, with one unpaired electron and 73% of the atoms' spin on one Zr, it has 6 O at 2.21 to 2.45 Å and 1 Sr at 2.67 Å, and one Sr atom has moved 1.2 Å away from it. At a charge of 0, it has 4 O at 2.17 to 2.25 Å, and one Sr atom has moved 1.1 Å away from it.", "The defect's own relaxation in DD-RSH-CAM gained 0.08 eV at +4, 0.06 eV at +3, 0.07 eV at +2, 0.05 eV at +1 and 0.26 eV at 0.", "The following capture's numbers are only for information, and aren't settled, since one of its two states isn't counted as stable. At a charge of +2 the defect can capture a hole from the valence-band top, which frees 5.00 eV. The atoms then rearrange, by 55.5 amu^½ Å in mass-weighted distance, and give 1.05 eV to phonons, so the emission peaks at 3.95 eV. Of that relaxation, 0.36 eV is the correction for the cell's size, mostly for the ions' polarisation beyond it. The motion and its forces are only those within the cell. An atom moves by 1.5 Å or more, so that distance is too long if a like site lies nearer. By the forces that set off that motion, the phonons' mean energy is 55 meV, and so the Huang–Rhys factor is 19. That makes the band 0.57 eV wide at half its height in the cold, and 0.64 eV at 300 K. The two states' parabolas cross 3.7 eV up, which is the classical barrier to capture without light. Any error in DD-RSH-CAM's gap passes into these energies. This capture is at the level (+3/+2), 5.00 eV above the valence-band top and 1.60 eV below the conduction-band bottom. That isn't among the levels above, since the state at a charge of +3 misses being stable by 0.04 eV where it comes nearest. In that state, with one unpaired electron and 67% of the atoms' spin on one Zr, it has 6 O at 2.08 to 2.25 Å, and one Sr atom has moved 1.2 Å away from it.", "At a charge of +4 at least one starting structure didn't settle, or rearranged the whole cell, and is left out. Where Zr has a partly filled d or f shell, its levels are less sure, since its starting structures and spins come from semilocal functionals, and a hybrid too can misplace such a shell. No run was made at a negative charge, since the search stops where PBEsol shows no level of the defect's own for more electrons, so such a state isn't ruled out.", "In r²SCAN another spin lay about as low at a charge of +2. The hybrid may not have been run with that spin, so such a charge may be more stable than it seems here."]}, "run_times": {"this_property": ["Our DFT code, r²SCAN DFPT permittivity and Born charges with their ground state (20 atoms, 36 k-points, further k-points of its own for the field's response): 1.8 min on 4 vCPUs (Intel Xeon).", "Our DFT code, RPA@r²SCAN dielectric matrix at one q-point with its ground state (20 atoms, 2 k-points, 1,159 empty bands, 150 eV screening cutoff): 16 s on 16 vCPUs (AMD EPYC).", "Our DFT code, DD-RSH-CAM single point (20 atoms, 24 k-points): 35 s on 16 vCPUs (AMD EPYC).", "Our DFT code, DD-RSH-CAM's screened stand-in single point with band energies (20 atoms, 24 k-points, bands at 7 k-points): 96 s on 16 vCPUs (AMD EPYC).", "Our DFT code, r²SCAN single point (20 atoms, 36 k-points): 6 s on 4 vCPUs (Intel Xeon 6975P-C).", "Our DFT code, HSE06 single point with band energies (20 atoms, 24 k-points, bands at 7 k-points): 3.4 min on 16 vCPUs (Intel Xeon).", "Our DFT code, r²SCAN single point with band energies (20 atoms, 64 k-points, bands at 4 k-points): 8 s on 4 vCPUs (AMD EPYC 9R45).", "Our DFT code, r²SCAN DFPT Γ-point phonons, permittivity and Born charges with their ground state (20 atoms, 36 k-points, further k-points of its own for the field's response): 36 s on 16 vCPUs (Intel Xeon).", "pydefect, finite-size charge corrections, 39 runs: 1 to 3 s each on 4 vCPUs, summing to 82 s.", "Its runs, timed or not, include those on the perfect crystal, and the semilocal search for the defect's structures."]}}